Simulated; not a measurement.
{"formula": "Ba2Cu3O5", "space_group": "Cmmm", "property": "surface energy and band edges", "of": {"face": "(0 1 0)", "terminations": ["BaO, with Cu at 1.88 Å beneath it as cut", "CuO, with BaO at 1.98 Å beneath it as cut"]}, "method": {"name": "r²SCAN on a slab, with HSE06 for the band edges that are marked so", "program": "dft"}, "notes": ["The cut breaks 13.0 Ba–O (2.79 Å) and 6.5 Cu–O (1.95 Å) bonds per nm², for the two new faces together.", "The slab's two sides differ, so its energy and stress are their means, and any pair of numbers is in the order of the terminations.", "The slab is bare and stoichiometric. A learned potential (PET-OMat) chose its cut and starting positions, from which r²SCAN relaxed it, with its middle held.", "The remaining notes are on the crystal's structure and ground state.", "r²SCAN can choose the wrong magnetic order, or give one to a crystal that really has none."], "caution": "Some of these results are doubtful; see the notes after them.", "structure": {"cell": {"a": 3.975, "b": 19.5, "c": 3.856}, "sites": [["Ba", "4i", 0, 0.1032, 0], ["Cu", "2c", 0.5, 0, 0.5], ["Cu", "4j", 0, 0.3017, 0.5], ["O", "2d", 0, 0, 0.5], ["O", "4j", 0, 0.2054, 0.5], ["O", "4j", 0, 0.3999, 0.5]], "relaxed_in": "r²SCAN", "starting_structure": "a calculated one from the Alexandria database", "slab": {"atoms": 60, "thickness_A": 29.2, "surface_cell": {"a": 5.54, "b": 5.54, "gamma": 91.7}}}, "values": {"mean_surface_energy_J_per_m2": null, "ionisation_energy_eV": null, "electron_affinity_eV": null}, "ground_state": {"method": "r²SCAN", "program": "dft", "energy_above_hull_meV_per_atom": 29, "magnetic_order": "antiferromagnetic"}, "notes_on_the_results": {"notes": ["The slab, or the cell that it's set against, may not have kept the crystal's state of spins and orbitals, since the slab has under a quarter of that cell's gap. So its figures are unreliable, and none is given as a value.", "The remaining notes are on the crystal's structure and ground state.", "Learned potentials relaxed some other structures of this formula and put them higher, and DFT didn't calculate them, so one may still be lower.", "Without a U, the gap in r²SCAN of a compound with moments on an open d shell can be several times too narrow."], "on_the_method": {"known_error": "None applies, since it gives no value."}}, "run_times": {"this_property": ["The learned potential PET-OMat, first guess at the structure, which DFT may not use (20 atoms): 10 s on 4 vCPUs (AMD EPYC).", "The learned potential PET-OMat, screening and relaxations of candidate slabs, 6 runs: from 8 s (at most 96 atoms) to 6.0 min (at most 96 atoms, 10 faces) on 16 vCPUs (AMD EPYC), summing to 16 min.", "r²SCAN relaxation in a fixed cell, with its SCF unconverged, 2 runs (120 atoms, 9 k-points, spin-polarised, cell with vacuum): 50 min to 3.5 h each on 16 vCPUs (Intel Xeon).", "r²SCAN relaxation in a fixed cell, out of memory (120 atoms, 9 k-points, spin-polarised, cell with vacuum): 2 s on 32 vCPUs (AMD EPYC).", "r²SCAN single point, 12 runs (spin-polarised): from 12 s (20 atoms, 144 k-points) to 14 min (100 atoms, 48 k-points, cell with vacuum) on 16 vCPUs, summing to 42 min.", "r²SCAN relaxation in a fixed cell, 8 runs (spin-polarised, cell with vacuum): from 28 s (40 atoms, 16 k-points, 5 steps) to 19 min (100 atoms, 20 k-points, 10 steps) on 16 vCPUs (AMD EPYC), summing to 33 min.", "r²SCAN single point with band energies, 2 runs (spin-polarised): 14 s (20 atoms, 75 k-points, bands at 1 k-point) and 1.8 min (60 atoms, 36 k-points, bands at 24 k-points, cell with vacuum) on 16 vCPUs (AMD EPYC).", "r²SCAN single point with band energies (20 atoms, 30 k-points, bands at 1 k-point, spin-polarised): 21 s on 4 vCPUs (Intel Xeon).", "HSE06 single point with band energies (20 atoms, 30 k-points, bands at 3 k-points, spin-polarised): 28 s on 16 vCPUs (AMD EPYC).", "HSE06 single point, 3 runs (9 k-points, spin-polarised, cell with vacuum): from 1.9 min (40 atoms) to 26 min (60 atoms) on 16 vCPUs, summing to 40 min.", "Together these used 105 vCPU-hours.", "These runs were for 4 cuts of its faces together."]}}